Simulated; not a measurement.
{"formula": "HgF2", "space_group": "Fm-3m", "property": "relaxed structure and ground state", "method": {"name": "r²SCAN+rVV10", "program": "dft", "spin_orbit_shift_from": {"band gap": "r²SCAN+rVV10+SOC", "formation energy": "r²SCAN+rVV10+SOC"}, "in_general": "The crystal is relaxed with density functional theory in a plane-wave PAW code, using r²SCAN+rVV10, with spin. That is r²SCAN, a meta-GGA functional, with the nonlocal rVV10 term for dispersion forces. DFT starts from a learned potential's guess (PET-MAD or PET-OMat) where that lies near the starting structure, and from the starting structure too where the guess goes far. A few collinear magnetic orders are tried wherever a moment survives, and the relaxation keeps the starting symmetry unless such an order lowers it. All this is at 0 K, for perfectly ordered crystals, without zero-point energy, spin–orbit coupling or a Hubbard U."}, "values": {"volume_Å3_per_atom": 14.02, "density_g_per_cm3": 9.42, "formation_energy_eV_per_atom": -1.654, "cohesive_energy_eV_per_atom": 2.49, "band_gap_eV": 1.44, "least_direct_gap_eV": 1.44, "formation_energy_with_spin_orbit_eV_per_atom": -1.629, "band_gap_with_spin_orbit_eV": 1.0, "magnetic_order": "none"}, "structure": {"cell": {"a": 5.521}, "sites": [["Hg", "4a", 0, 0, 0], ["F", "8c", 0.25, 0.25, 0.25]], "relaxed_in": "r²SCAN+rVV10", "starting_structure": "a measured one from the Crystallography Open Database", "before_relaxation": {"space_group": "Fm-3m", "cell": {"a": 5.54}, "sites": [["Hg", "4a", 0, 0, 0], ["F", "8c", 0.25, 0.25, 0.25]]}}, "measured": ["Measured at an unlisted temperature: a = 5.540 Å (Ebert and Woitinek, Zeitschrift für anorganische und allgemeine Chemie, 1933; COD 1010580). Cells that old were often given in kX units, and so may be 0.2% too short. The relaxed volume is 1.0% smaller."], "notes_on_the_results": {"notes": ["Relaxed HgF₂: space group Fm-3m, 3 atoms in the primitive cell, 14.02 Å³ per atom, 9.42 g/cm³", "Neighbours: Hg has 8 F at 2.39 Å [HgF₈ cube]. F has 4 Hg at 2.39 Å. The shortest Hg–Hg distance is 3.90 Å.", "Formation energy: −1.654 eV per atom, from solid Hg (space group R-3m) and F₂ molecules.", "Magnetism: no moments survive from a start with parallel spins.", "Band gap (r²SCAN+rVV10): 1.44 eV, direct, at Γ.", "Band gap in r²SCAN+rVV10, with spin–orbit coupling: 1.00 eV, against 1.44 eV without it. With it the gap is direct, or nearly so.", "In r²SCAN+rVV10 the coupling raises the formation energy by 0.025 eV per atom, to −1.629."]}, "run_times": {"this_calculation": ["r²SCAN+rVV10 single point, 2 runs (3 atoms): 2 s (5×5×5 k-mesh) and 4 s (6×6×6 k-mesh, spin-polarised) on 4 vCPUs (Intel Xeon).", "r²SCAN+rVV10 relaxation, 2 runs (3 atoms): 5 s (1,024 k-points, 2 steps) and 8 s (6×6×6 k-mesh, 7 steps) on 4 vCPUs.", "r²SCAN+rVV10 single point with band energies, 2 runs (3 atoms, 6×6×6 k-mesh): 2 s (bands at 68 k-points) and 2 s (bands at 2 k-points) on 4 vCPUs (AMD EPYC).", "r²SCAN+rVV10+SOC single point with band energies, 2 runs (3 atoms, 5×5×5 k-mesh): 6 s (bands at 6 k-points) and 8 s (with a search for the band edges over many further k-points) on 4 vCPUs (Intel Xeon).", "Together these used 2.5 vCPU-minutes."]}}